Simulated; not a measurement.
{"formula": "Rb2Au3Tl", "space_group": "Pmma", "property": "optical response and colour of a metal", "method": {"name": "r²SCAN", "program": "dft", "known_error": "In our tests on 21 metals, its reflectance near 633 nm missed the measured one by 4 percentage points in the median, but by 19 to 28 in copper, TiN and AuAl₂, and in an earlier test by 38 in VN."}, "notes": ["The spectrum is that of independent particles, without local fields or spin–orbit coupling. The free electrons' damping isn't calculated, but taken as 0.1 eV. The transitions between bands are smeared by 0.1 eV, and their lifetimes, which would smooth peaks and dips, are left out.", "A reflectance is a flat surface's at normal incidence, and the colour is that of its mirror reflection in daylight. They and ε are means over polarisations. The film is free-standing and has that mean ε, and the sunlight is AM1.5G. The sphere is far smaller than the wavelength, and a value for a range is a mean over photon energy.", "r²SCAN puts the filled d bands of Au too high, so any transitions from them begin too low, in a true metal by some tenths of an eV.", "The lowest plasmon is taken as the first energy at which ε₁ rises through zero with an ε₂ under 2, or under 5 if that zero is sharp."], "structure": {"cell": {"a": 5.719, "b": 6.833, "c": 9.123}, "sites": [["Rb", "2e", 0.25, 0, 0.3709], ["Rb", "2f", 0.25, 0.5, 0.1317], ["Au", "2a", 0, 0, 0], ["Au", "4k", 0.25, 0.2087, 0.7849], ["Tl", "2f", 0.25, 0.5, 0.5736]], "relaxed_in": "r²SCAN", "starting_structure": "a measured one from the Crystallography Open Database"}, "values": {"unscreened_plasma_energy_of_free_electrons_eV": 1.83, "least_unscreened_plasma_energy_over_polarisations_eV": 1.47, "polarisation_of_plasmon_and_onset": "along a", "lowest_plasmon_eV": null, "interband_onset_eV": null, "reflectance_percent": {"450 nm": 49, "550 nm": 53, "633 nm": 56, "650 nm": 56}, "permittivity_at_633_nm": {"ε1": -2.9, "ε2": 21}, "interband_ε2": {"0.5 eV": 17, "0.75 eV": 22, "1 eV": 19, "1.25 eV": 19, "1.5 eV": 22, "2 eV": 19, "3 eV": 6.7, "5 eV": 3.3}, "plasmonic_quality_−ε1/ε2_at_633_nm": 0.14, "colour_CIELAB": {"L*": 78, "a*": 0, "b*": 3, "C*": 3}, "sunlight_absorbed_by_an_opaque_piece_percent": 48, "daylight_through_a_10_nm_film_percent": 28, "width_of_hyperbolic_range_eV": 0.0, "absorption_of_a_small_sphere_in_water_um2_per_um3": {"400 to 700 nm": 24, "700 to 1350 nm": 5.5}, "mean_interband_ε2_from_800_to_2500_nm": 20}, "ground_state": {"method": "r²SCAN", "program": "dft", "energy_above_hull_meV_per_atom": 0, "magnetic_order": "none"}, "notes_on_the_results": {"notes": ["The free electrons' plasma energy is 1.83 eV (2.3 along a, 1.5 along b and 1.6 along c). The plasmon is given for light polarised along a, where the crystal conducts best. That polarisation's ε₁ first rises through zero at 0.41 eV, but with an ε₂ of 38 that is too damped to count as a plasmon. That polarisation has no plasmon up to 20 eV. By axis, the lowest plasmons are: none under 8 eV (a zero at 0.41 eV is too damped) along a, 6.88 eV (a zero at 0.26 eV is too damped) along b and none under 8 eV (a zero at 0.26 eV is too damped) along c.", "Up to 8 eV, the mean ε₂ of the transitions between bands has local peaks of 22 at 0.8 eV and 23 at 1.8 eV. For light polarised along a, the ε₂ of the transitions between bands is already over 1 at 0.3 eV, the lowest energy that is looked at, so no onset is given.", "At 633 nm, by axis, ε is −2.5 + 9.5i along a, −1.2 + 25i along b and −5.0 + 27i along c. Depending on the polarisation, it reflects 48% along a, 58% along b and 62% along c, a contrast of 14 points.", "The absorption of a small sphere of it in water has no strong, clear peak between 0.5 and 5 eV, but rises to 91 μm² per μm³ by 5 eV. The sphere's plasmon needs ε₁ near −3.5 and a small ε₂.", "From 2.47 eV to 3.53 eV, ε₁ is negative for one polarisation and positive for another, and that is the widest of several such stretches. But to count as hyperbolic it has to be larger in size than ε₂ in both, and no such range is 0.05 eV wide. Within that stretch it comes nearest at 2.84 eV, where ε is 2.3 + 6.2i along a, −7.0 + 7.0i along b and −5.1 + 8.6i along c."]}, "run_times": {"this_property": ["r²SCAN single point with independent-particle optics (12 atoms, 180 k-points, 97 empty bands): 56 min on 4 vCPUs (AMD EPYC)."]}}